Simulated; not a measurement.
{"formula": "Al4SnO7", "space_group": "Pmn2_1", "property": "point defect", "of": {"defect": "V on Al's site", "site": ["Al", "4b", 0.2443, 0.6732, 0.0139]}, "method": {"name": "r²SCAN supercell at one k-point, searched from several starting structures in PBEsol, relaxed in VASP, given its energies by single points in our DFT code, corrected for its size, and set against HSE06's band edges", "program": "VASP 6.6.1 for the supercells' structures, with our DFT code for their energies, our DFT code for the band edges and the permittivity, and pydefect 0.10.1 for the correction", "known_error": "Twenty-nine levels of Ti to Cu, nearly all in tetrahedral semiconductors, were 0.2 eV from measured ones on average, but both in gaps of over 3.5 eV were 0.8 too high; formation energies were 0.5 eV off for Schottky and Frenkel pairs, nearly all in halides, and a like calculation of neutral oxygen vacancies was 0.8 eV off. All those tests but the oxygen vacancies' had VASP's energies for the supercells, and not our DFT code's. The cells weren't relaxed again in our DFT code, which would usually change the energies only slightly. A capture's relaxation and emission peak are more sensitive to that."}, "notes": ["The remaining notes are on the crystal's structure and ground state.", "The gap in r²SCAN is typically 20 to 30% too narrow, by our tests."], "caution": "Some of these results are doubtful; see the notes after them.", "structure": {"cell": {"a": 12.64, "b": 5.177, "c": 4.966}, "sites": [["Al", "4b", 0.1207, 0.1699, 0], ["Al", "4b", 0.2443, 0.6732, 0.0139], ["Sn", "2a", 0, 0.6663, 0.3401], ["O", "2a", 0, 0.3104, 0.1005], ["O", "4b", 0.1237, 0.8375, 0.0835], ["O", "4b", 0.1479, 0.1957, 0.6646], ["O", "4b", 0.2199, 0.3643, 0.1676]], "relaxed_in": "r²SCAN", "starting_structure": "a calculated one from the Alexandria database"}, "values": {"host_band_gap_eV": 4.67, "stable_charges": [2, 1, 0, -1, -2], "transition_levels": [{"charges": "+2/+1", "above_valence_band_eV": 1.08, "below_conduction_band_eV": 3.59}, {"charges": "+1/0", "above_valence_band_eV": 1.95, "below_conduction_band_eV": 2.72}, {"charges": "0/-1", "above_valence_band_eV": 4.33, "below_conduction_band_eV": 0.34}, {"charges": "-1/-2", "above_valence_band_eV": 4.48, "below_conduction_band_eV": 0.19}], "formation_energy_with_fermi_level_at_valence_band_top_eV": {"+2": -2.34, "+1": -1.26, "0": 0.69, "-1": 5.02, "-2": 9.49, "-3": 14.23}, "formation_energy_with_fermi_level_in_mid_gap_eV": 0.69, "growth_for_these_energies": {"favours_the_defect": "most", "chemical_potentials_from_elements_at_0_K_eV": {"V": -2.45, "Al": -4.07}, "in_equilibrium_with": ["the phases into which the crystal would decompose, in its place", "elemental Sn", "solid Al₂O₃ from the Materials Project", "solid SnO₂ from the Materials Project", "solid V₃O₅ from the Materials Project"]}, "unpaired_electrons": {"+2": 0, "+1": 1, "0": 2, "-1": 3, "-2": 4}, "capture_of_a_carrier": {"charge_before": 1, "captures": "electron", "zero_phonon_line_eV": 2.72, "relaxation_energy_eV": 1.65, "mean_phonon_energy_meV": 64, "huang_rhys_factor": null, "classical_barrier_to_nonradiative_capture_eV": 0.17, "emission_peak_if_radiative_eV": 1.06, "emission_width_at_300_K_eV": 0.83}}, "ground_state": {"method": "r²SCAN", "program": "our DFT code", "energy_above_hull_meV_per_atom": 110, "magnetic_order": "none"}, "notes_on_the_results": {"notes": ["Charges from +2 to −4 were calculated, in a supercell of 96 atoms whose images lie 10.4 Å apart. There, at one mean-value k-point, away from Γ, VASP relaxed 44 defect structures with PBEsol, and then, with r²SCAN, the best at each charge that the defect held. A relaxation stops, often at its first step in the second functional, once it is predicted to gain under 4 meV more in the first or 8 meV in the second, and that gain is counted. One that runs out of steps may have up to 50 meV left. The size correction (after Kumagai and Oba) uses a static permittivity of 5.7 to 8.5 by axis. Of two sites it is on the one that is lowest at a charge of +2, by 0.04 eV in PBEsol. Its other charges were started only there, and on another site its levels may differ.", "Aligned by the mean electrostatic potential, HSE06's valence-band top lies 0.50 eV below r²SCAN's, and its conduction-band bottom 0.22 eV above r²SCAN's, whose gap is 3.95 eV with the supercell's settings. These values leave out spin–orbit coupling, which narrows the ground state's gap by 0.02 eV. Unless it is said below, a deep level stays put while those edges move, so its depth changes by that edge's shift.", "The formation energies and levels are from single points in our DFT code with r²SCAN, at the same k-point, on the structures that VASP relaxed: the perfect cell's and the defect's at charges of +2, +1, 0, −1, −2, −3 and −4. The elements' energies are our DFT code's too, as the chemical potentials are. The structures, the spins, the orbitals that decide which states count and the relaxation that follows a capture are VASP's. So are r²SCAN's own gap and band edges above, and the energy by which the perfect crystal traps a carrier, which therefore compares only roughly with the energies here.", "At a charge of +2, it has 4 O at 1.69 to 1.85 Å, where Al had 4 O at 1.70 to 1.80 Å, and lies 0.3 Å off the site, and one O atom has moved 0.9 Å towards the defect's site. At a charge of +1, with one unpaired electron and 91% of the atoms' spin on one V, it has 4 O at 1.77 to 1.90 Å, where Al had 4 O at 1.70 to 1.80 Å, and lies 0.3 Å off the site, and one O atom has moved 0.8 Å towards the defect's site. At a charge of 0, with two unpaired electrons and 97% of the atoms' spin on one V, it has 4 O at 1.80 to 1.98 Å, where Al had 4 O at 1.70 to 1.80 Å. At a charge of −1, with three unpaired electrons and 84% of the atoms' spin on one V, it has 4 O at 1.84 to 2.08 Å, where Al had 4 O at 1.70 to 1.80 Å. At a charge of −2, with four unpaired electrons and 84% of the atoms' spin on one V, it has 4 O at 1.98 to 2.16 Å, where Al had 4 O at 1.70 to 1.80 Å, and lies 0.5 Å off the site, and one O atom has moved 1.2 Å off its site.", "These energies put the crystal 110 meV per atom above its competing phases of other formulas, so it is taken as level with them, which narrows the chemical potentials' range or fixes them.", "At a charge of +1 the defect can capture an electron from the conduction-band bottom, which frees 2.72 eV. The atoms then move, by 6.3 amu^½ Å in mass-weighted distance, and give 1.65 eV to phonons, so the emission peaks at 1.06 eV. Of that relaxation, 0.32 eV is the correction for the cell's size, mostly for the ions' polarisation beyond it. The motion and its forces are only those within the cell. By the forces that set off that motion, the phonons' mean energy is 64 meV, and so the Huang–Rhys factor is 26. That makes the band 0.76 eV wide at half its height in the cold, and 0.83 eV at 300 K. The two states' parabolas cross 0.17 eV up, which is the classical barrier to capture without light. Any error in HSE06's gap passes into these energies. Stiff modes rule the phonons' mean energy, and far softer ones the atoms' motion, so that Huang–Rhys factor can't be trusted. This isn't the light of a transition within V's own d or f shells, which wasn't calculated. The electron is taken from its band's edge, though by this method it first traps itself in this crystal, by 0.46 eV, which would lower the zero-phonon line by as much. In our tests in GaN, this method's emission peaks were 0.15 to 0.9 eV too low.", "Where V has a partly filled d or f shell, its levels are less sure, since r²SCAN misplaces such a shell. That near the conduction-band bottom, and at so high a charge, (−1/−2) may not lie in the gap at all, given the error of the correction for the cell's size.", "O₂ is taken as no richer than at 1000 K and 1 bar, and all else is at 0 K. With the Fermi level less than 1.26 eV above the valence-band top its energy is below zero, so it would form until it had pushed the Fermi level back. No growth is in equilibrium with so unstable a crystal. Its own atoms' chemical potentials are on average 0.11 eV higher than those that are used, and one element's may be many times that, which would shift the formation energies, but not the levels.", "At a charge of −3, where it isn't stable, the last carriers may be the band's own, which only so small a cell holds near the defect. The size correction reaches 1.6 eV, so the energy at a charge of −3 is less sure. The level (−1/−2) lies inside r²SCAN's own conduction band, and would leave the gap if it moved with that edge to HSE06's. By this method, the last electron at a charge of −1 and −2 is bound hardly more deeply, if at all, than one that traps itself in the perfect crystal, which gains 0.46 eV with its self-interaction avoided. So it may belong or pass to the host, and those charges may not be stable. The charge −1 is stable by only 0.07 eV, which is within this method's error, so it may not be stable at all. Only the nearest neighbours are listed, so longer bonds may be left out. HSE06 often makes so wide a gap too narrow, by a few tenths of an eV or, in the widest, by over 2 eV, so levels may lie further from one edge or both than is given, and one just inside the true gap may be missed. The edges' error also passes into the formation energies of charged states, and of those with a shallow or localised carrier.", "At one or more charges, the potentials at the distant atoms, on which the correction for the supercell's size is aligned, disagree among themselves. So that correction is unusually uncertain there, and the values that it's likeliest to spoil aren't given."]}, "run_times": {"this_property": ["Our DFT code, r²SCAN single point (24 atoms, 32 k-points): 14 s on 4 vCPUs (AMD EPYC).", "Our DFT code, HSE06 single point with band energies (24 atoms, 18 k-points, bands at 1 k-point): 74 s on 16 vCPUs (AMD EPYC).", "Our DFT code, r²SCAN single point with band energies (24 atoms, 64 k-points, bands at 4 k-points): 19 s on 4 vCPUs (AMD EPYC).", "Our DFT code, r²SCAN DFPT Γ-point phonons, permittivity and Born charges with their ground state (24 atoms, 32 k-points, further k-points of its own for the field's response): 62 s on 16 vCPUs (AMD EPYC).", "pydefect, finite-size charge corrections, 43 runs: 2 to 3 s each on 4 vCPUs, summing to 1.8 min.", "Our DFT code, r²SCAN single point, 8 runs (96 atoms, 1 k-point): from 42 s (spin-polarised, charged cell) to 2.0 min (spin-polarised) on 4 vCPUs (Intel Xeon), summing to 8.2 min.", "Its runs, timed or not, include those on the perfect crystal, and any on an element, but not those behind its hull of competing phases."]}}